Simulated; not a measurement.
{"formula": "Ca4Mn2Al2O11", "space_group": "Fmmm", "property": "electric field gradients and quadrupole couplings", "method": {"name": "r²SCAN+U (U = 1.7 eV on Mn)", "program": "dft", "known_error": "In our tests on 74 crystals, none a known magnet or with a U, 83 quadrupole couplings lay typically 10% from the measured ones, but small ones can be far off, and in four salts with nearly degenerate d orbitals Fe's Mössbauer splittings were mostly 1.6 to 3 times too large."}, "notes": ["The gradients are for atoms at rest. Vzz is the tensor's principal value of largest size. A coupling is the size of eQVzz/h, for the isotope's tabulated quadrupole moment Q (Stone, IAEA, INDC(NDS)-0833, 2021). A site's number counts its element's sites in the structure's order.", "The gradients are those of the magnetic state, whose order, uneven filling of the orbitals or slight distortion can give a site a gradient or an asymmetry that the structure's symmetry forbids. Where it makes a site's atoms differ, the largest is given. An NQR line leaves out the hyperfine field of that order, which would split it.", "The remaining notes are on the crystal's structure and ground state.", "In our tests on oxides, the gap in r²SCAN with a U missed measured ones by 0.5 eV on average, and was about as often too wide as too narrow.", "r²SCAN+U can choose the wrong magnetic order, or give one to a crystal that really has none."], "caution": "Some of these results are doubtful; see the notes after them.", "structure": {"cell": {"a": 7.452, "b": 7.592, "c": 29.238}, "sites": [["Ca", "16m", 0, 0.2216, 0.0711], ["Ca", "16m", 0, 0.2484, 0.1933], ["Mn", "16n", 0.2423, 0, 0.3754], ["Al", "8d", 0.25, 0, 0.25], ["Al", "8g", 0.3243, 0, 0], ["O", "8f", 0.25, 0.25, 0.25], ["O", "8h", 0, 0.3353, 0], ["O", "8i", 0, 0, 0.1316], ["O", "8i", 0, 0, 0.2411], ["O", "8i", 0, 0, 0.3927], ["O", "16j", 0.25, 0.25, 0.1215], ["O", "16n", 0.2013, 0, 0.3157], ["O", "16n", 0.2115, 0, 0.0524]], "relaxed_in": "r²SCAN+U (U = 1.7 eV on Mn)", "starting_structure": "a calculated one from the Materials Project"}, "values": {"sites": {"Ca1": {"Vzz_1e21_V_per_m2": 1.8, "asymmetry": 0.73, "isotope": "43Ca", "quadrupole_coupling_size_MHz": 1.78, "highest_NQR_line_MHz": 0.359}, "Ca2": {"Vzz_1e21_V_per_m2": -2.65, "asymmetry": 0.43, "isotope": "43Ca", "quadrupole_coupling_size_MHz": 2.61, "highest_NQR_line_MHz": 0.549}, "Mn": {"Vzz_1e21_V_per_m2": 1.09, "asymmetry": 0.11, "isotope": "55Mn", "quadrupole_coupling_size_MHz": 8.68, "highest_NQR_line_MHz": 2.6}, "Al1": {"Vzz_1e21_V_per_m2": 2.46, "asymmetry": 0.21, "Vzz_axis": "towards a neighbouring O", "isotope": "27Al", "quadrupole_coupling_size_MHz": 8.71, "highest_NQR_line_MHz": 2.59}, "Al2": {"Vzz_1e21_V_per_m2": 2.8, "asymmetry": 0.93, "Vzz_axis": "along b", "isotope": "27Al", "quadrupole_coupling_size_MHz": 9.92, "highest_NQR_line_MHz": 2.65}, "O1": {"Vzz_1e21_V_per_m2": 3.56, "asymmetry": 0.44, "isotope": "17O", "quadrupole_coupling_size_MHz": 2.21, "highest_NQR_line_MHz": 0.639}, "O2": {"Vzz_1e21_V_per_m2": 3.97, "asymmetry": 0.38, "isotope": "17O", "quadrupole_coupling_size_MHz": 2.46, "highest_NQR_line_MHz": 0.718}, "O3": {"Vzz_1e21_V_per_m2": 11.0, "asymmetry": 0.12, "isotope": "17O", "quadrupole_coupling_size_MHz": 6.84, "highest_NQR_line_MHz": 2.05}, "O4": {"Vzz_1e21_V_per_m2": 3.86, "asymmetry": 0.48, "isotope": "17O", "quadrupole_coupling_size_MHz": 2.39, "highest_NQR_line_MHz": 0.689}, "O5": {"Vzz_1e21_V_per_m2": 9.91, "asymmetry": 0.4, "isotope": "17O", "quadrupole_coupling_size_MHz": 6.14, "highest_NQR_line_MHz": 1.79}, "O6": {"Vzz_1e21_V_per_m2": 11.0, "asymmetry": 0.02, "isotope": "17O", "quadrupole_coupling_size_MHz": 6.83, "highest_NQR_line_MHz": 2.05}, "O7": {"Vzz_1e21_V_per_m2": 10.3, "asymmetry": 0.08, "isotope": "17O", "quadrupole_coupling_size_MHz": 6.41, "highest_NQR_line_MHz": 1.92}, "O8": {"Vzz_1e21_V_per_m2": 5.76, "asymmetry": 0.22, "isotope": "17O", "quadrupole_coupling_size_MHz": 3.57, "highest_NQR_line_MHz": 1.06}}}, "ground_state": {"method": "r²SCAN+U", "program": "dft", "energy_above_hull_meV_per_atom": 43, "magnetic_order": "antiferromagnetic"}, "notes_on_the_results": {"notes": ["By Löwdin's projections, Al1's p orbital along the axis of Vzz holds 0.45 electrons, and the two across it 0.46 each on average; Al2's p orbital along the axis of Vzz holds 0.41 electrons, and the two across it 0.43 each on average. These counts move charge from anions to cations, so they compare only between sites with like neighbours, and to about 0.03 electron. In our tests an imbalance of under 0.2 electron followed the gradient poorly.", "Where the asymmetry is near 1, Vzz's sign and axis say little.", "The remaining notes are on the crystal's structure and ground state.", "The crystal's relaxation began in space group C2/m with 38 atoms in the primitive cell, and ended within 0.03 Å of the higher symmetry of space group Fmmm.", "The electrons with a U may settle in several states, and this is the lowest that a search found in this cell."]}, "run_times": {"this_property": ["r²SCAN+U single point with electric field gradients (76 atoms, 160 k-points, spin-polarised): 2.7 min on 32 vCPUs (Intel Xeon).", "r²SCAN+U single point (76 atoms, 160 k-points, spin-polarised): 2.0 min on 32 vCPUs (AMD EPYC).", "Together these used 2.5 vCPU-hours."]}}